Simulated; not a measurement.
{"formula": "MgZn3S4", "space_group": "Pm", "property": "electronic permittivity and Born charges", "method": {"name": "HSE06 perturbation theory, with the ions held, on the structure from r²SCAN", "program": "dft", "known_error": "In our tests of HSE06 on 19 crystals without moments, the electronic permittivity was typically 2% from the measured one, and at worst 35% too low."}, "notes": ["The indices and the reflectance, at normal incidence, hold well below the gap and above the vibrations, and the polarisability is by Clausius and Mossotti's relation. A single permittivity is a mean over directions, and the single index and the reflectance follow from the mean electronic permittivity. The principal indices are listed lowest first, and the birefringence is their spread.", "Tensors have x along a and y in the plane of a and b, and a Born tensor is that of the atom at its site's listed position, with a row for each direction of the field. An element's sites are numbered in the structure's order.", "The structure's stability wasn't tested in HSE06.", "The remaining notes are on the crystal's structure and ground state.", "The gap in r²SCAN is typically 20 to 30% too narrow, by our tests."], "structure": {"cell": {"a": 6.308, "b": 3.856, "c": 6.694, "beta": 90.03}, "sites": [["Mg", "1a", 0, 0, 0], ["Zn", "1a", 0.4992, 0, 0.6632], ["Zn", "1b", 0.4993, 0.5, 0.17], ["Zn", "1b", 1, 0.5, 0.5004], ["S", "1a", 0.1276, 0, 0.6577], ["S", "1a", 0.6125, 0, 0.9988], ["S", "1b", 0.1301, 0.5, 0.1768], ["S", "1b", 0.6271, 0.5, 0.5006]], "relaxed_in": "r²SCAN", "starting_structure": "a calculated one from the Alexandria database"}, "values": {"electronic_permittivity": 4.74, "refractive_index": 2.18, "principal_refractive_indices": [2.168, 2.177, 2.186], "birefringence": 0.018, "reflectance_below_the_gap": 0.137, "electronic_polarisability_Å3_per_formula_unit": 21.6, "electronic_permittivity_tensor": [[4.78, 0, 0], [0, 4.74, 0], [0, 0, 4.7]], "born_charges_e": [{"site": "Mg", "mean": 1.94, "tensor": [[2.06, 0, 0.04], [0, 1.78, 0], [0.04, 0, 1.98]]}, {"site": "Zn1", "mean": 2.03, "tensor": [[2.0, 0, -0.1], [0, 2.0, 0], [0.08, 0, 2.08]]}, {"site": "Zn2", "mean": 2.0, "tensor": [[1.94, 0, 0.1], [0, 2.05, 0], [-0.08, 0, 1.99]]}, {"site": "Zn3", "mean": 1.98, "tensor": [[2.14, 0, -0.04], [0, 2.02, 0], [-0.04, 0, 1.78]]}, {"site": "S1", "mean": -1.98, "tensor": [[-2.09, 0, -0.02], [0, -2.06, 0], [-0.1, 0, -1.78]]}, {"site": "S2", "mean": -2.04, "tensor": [[-1.89, 0, 0], [0, -2.08, 0], [0.01, 0, -2.14]]}, {"site": "S3", "mean": -1.91, "tensor": [[-2.1, 0, 0.03], [0, -1.7, 0], [0.1, 0, -1.94]]}, {"site": "S4", "mean": -2.02, "tensor": [[-2.06, 0, 0], [0, -2.01, 0], [0, 0, -1.97]]}]}, "ground_state": {"method": "r²SCAN", "program": "dft", "energy_above_hull_meV_per_atom": 19, "magnetic_order": "none"}, "run_times": {"this_property": ["HSE06 single point (8 atoms, 24 k-points): 11 s on 16 vCPUs (AMD EPYC).", "HSE06 DFPT permittivity and Born charges with their ground state (8 atoms, 24 k-points, 360-point k-mesh for the field's response in a reduced basis, 576-point k-mesh for the sum of the electric susceptibility, 12-point k-mesh for the exact exchange in that response): 12 min on 32 vCPUs (AMD EPYC).", "Together these used 6.5 vCPU-hours."]}}